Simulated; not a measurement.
{"material": "CaAuIn2", "space_group": "Cmcm (63)", "method": "Plane-wave PAW DFT in our DFT code, on a perfect, fully ordered crystal, which may really be disordered, or stable only at another pressure or temperature. The main method, r²SCAN, relaxed it at 0 K within its space group, and searched its primitive cell for a lower electronic or magnetic state. Its Fermi surface is in r²SCAN, PBEsol, LAK (the meta-GGA of Lebeda, Aschebrock and Kümmel), HSE06 and r²SCAN with spin–orbit coupling, all from that structure and any moments, with no further search. Spin–orbit coupling is left out unless it's named. The interpolated bands were cut into sheets at a row of energies, for a thermal mean at 295 K, and Chambers's formula was summed over the electrons' semiclassical orbits on them, without magnetic breakdown. Except in any section on phonons, the scattering isn't calculated. Every state is assumed to have either the same mean free path λ or the same relaxation time, whose size then cancels from the weak-field Hall coefficient. In r²SCAN, PBEsol and r²SCAN with spin–orbit coupling the sheets are the program's coarser ones, since the run with the usual ones failed. The Hall tensors for assumed scattering in r²SCAN, PBEsol and r²SCAN with spin–orbit coupling, at 295 K, and any bands' parts of them, come instead from further runs, in which our own code summed the weak-field limit of Chambers's formula over the sheets' triangles, with no orbits. Those sheets were cut at the usual accuracy, though in PBEsol and r²SCAN with spin–orbit coupling without the program's optional refinement.", "definitions": "The Hall tensor R is that of E = (R B) × J, and is negative for electrons. Its mean is a third of its trace. The Hall density is 1/|eR|, from that mean, and counts the carriers only for a single round pocket. ρλ is the resistivity times an equal path, and its mean is that of the mean conductivity. The Hall mobility is the size of the mean R over the mean resistivity, so in an anisotropic metal it mixes directions. It's left out where the anisotropy is extreme, or puts it above the mobility for every choice of axes. The ballistic conductance is per area of the named plane. x lies along a, y in the plane of a and b, and z at right angles to both.", "tests": "Our tests, as shares of a Hall tensor's largest component (or of 0.5e-10 m³/C, if that is more), for assumed scattering: in the main method, finer meshes and sheets moved about 4,000 metals' tensors at 0 K by a median 0.3%, about one in 100 by over 10%, and the worst by 56%. Our own sum over the triangles stands in for the orbits where the usual sheets failed, where ρλ differs over tenfold between directions, or where the tensors at 0 and 295 K lie very far apart. In PBEsol, VASP with BoltzTraP2 repeated 131 cells of up to 8 atoms within a median 2.5% for equal paths and 5% for equal times, though a tenth were over about 20% off, and the worst 73%. The finer settings moved the mean transverse magnetoresistance at 100 T nm by a median 0.3% of itself and up to 20%, where it's over 0.001%. HSE06's k-mesh is twice as coarse as the others', and neither it nor the phonons' meshes were tested.", "lab_check": "Our Hall coefficients missed their lab check, which was fixed beforehand for equal paths. In 15 nonmagnetic compounds at room temperature, two of them silicides and none an aluminide, the main method's differed from the measured ones by a median 59%, with one sign wrong, and 5 of 14 elements' signs were wrong too. For equal times the compounds' differed by 57%, with no sign wrong. With the phonons' own scattering they differed by 39%, with no sign wrong, in the 14 that gave a value. Most of the measurements are of films or were read off figures, and three doubtful ones were left out. Other studies of three of our worst misses, which we looked for only afterwards, differ from those used by up to tenfold and lie nearer to ours, so these figures may overstate our errors up to twofold.", "series": ["Crystals in Cmcm with 2 Ca, 4 In and 2 X in the primitive cell: Hall coefficients"], "doubts": ["Some of these results are doubtful; see the notes after them."], "with_the_phonons'_scattering": "Its phonons weren't calculated, so its stability is unchecked too.", "Hall_coefficient_at_295_K_for_assumed_scattering_1e-10_m3_C": {"r²SCAN": {"equal_mean_free_paths": {"field along a": -2.32, "field along b": 2.99, "field along c": 2.51, "mean": 1.06}, "equal_relaxation_times": {"field along a": 0.008, "field along b": 4.82, "field along c": 4.51, "mean": 3.12}}, "PBEsol": {"equal_mean_free_paths": {"field along a": -1.29, "field along b": 2.65, "field along c": 2.56, "mean": 1.31}, "equal_relaxation_times": {"field along a": -0.074, "field along b": 4.41, "field along c": 4.46, "mean": 2.93}}, "LAK": {"equal_mean_free_paths": {"field along a": 0.159, "field along b": 2.52, "field along c": 2.03, "mean": 1.57}, "equal_relaxation_times": {"field along a": 2.5, "field along b": 4.8, "field along c": 4.23, "mean": 3.84}}, "HSE06": {"equal_mean_free_paths": {"field along a": -2.85, "field along b": 3.11, "field along c": 2.43, "mean": 0.896}, "equal_relaxation_times": {"field along a": 0.153, "field along b": 4.85, "field along c": 4.29, "mean": 3.1}}, "r²SCAN with spin–orbit coupling": {"equal_mean_free_paths": {"field along a": -3.3, "field along b": 2.95, "field along c": 2.46, "mean": 0.704}, "equal_relaxation_times": {"field along a": 0.027, "field along b": 5.23, "field along c": 4.54, "mean": 3.27}}}, "its_mean_for_equal_paths": {"sign": "All 5 methods with a value have it positive, though they share that assumption.", "range_across_methods_1e-10_m3_C": 0.866, "as_percent_of_their_mean_size": 78.0}, "from_that_mean": {"r²SCAN": {"sign": "as of holes", "Hall_density_1e22_per_cm3": 5.91, "Hall_density_per_atom": 1.4, "Hall_mobility_for_each_nm_of_path_cm2_V_s": 0.522}, "PBEsol": {"sign": "as of holes", "Hall_density_1e22_per_cm3": 4.78, "Hall_density_per_atom": 1.13, "Hall_mobility_for_each_nm_of_path_cm2_V_s": 0.667}, "LAK": {"sign": "as of holes", "Hall_density_1e22_per_cm3": 3.98, "Hall_density_per_atom": 0.94, "Hall_mobility_for_each_nm_of_path_cm2_V_s": 0.761}, "HSE06": {"sign": "as of holes", "Hall_density_1e22_per_cm3": 6.97, "Hall_density_per_atom": 1.65, "Hall_mobility_for_each_nm_of_path_cm2_V_s": 0.441}, "r²SCAN with spin–orbit coupling": {"sign": "as of holes", "Hall_density_1e22_per_cm3": 8.87, "Hall_density_per_atom": 2.1, "Hall_mobility_for_each_nm_of_path_cm2_V_s": 0.334}}, "by_band_in_r²SCAN_for_equal_paths": {"about": "The bands near the Fermi level, upwards in energy, but for those with next to no part. Two that a screw axis sticks together on a face of the zone count as one.", "bands": [{"percent_of_the_conductivity": 14.0, "part_of_the_mean_Hall_coefficient_1e-10_m3_C": 2.41}, {"percent_of_the_conductivity": 86.0, "part_of_the_mean_Hall_coefficient_1e-10_m3_C": -1.35}]}, "magnetoresistance": {"about": "The rise of the resistivity in a field, in % and to no finer than 0.001, for equal paths. It depends only on the field times the path. A mean is over fields and currents along x, y and z. These values have no lab check.", "transverse_mean": {"r²SCAN": {"100 T nm": 1.8, "1000 T nm": 36.0}, "PBEsol": {"100 T nm": 2.0, "1000 T nm": 39.0}, "LAK": {"100 T nm": 1.6, "1000 T nm": 33.0}, "HSE06": {"100 T nm": 1.8, "1000 T nm": 36.0}, "r²SCAN with spin–orbit coupling": {"100 T nm": 1.7, "1000 T nm": 41.0}}, "longitudinal_mean": {"r²SCAN": {"100 T nm": 0.69, "1000 T nm": 14.0}, "PBEsol": {"100 T nm": 0.82, "1000 T nm": 14.0}, "LAK": {"100 T nm": 0.66, "1000 T nm": 14.0}, "HSE06": {"100 T nm": 0.69, "1000 T nm": 14.0}, "r²SCAN with spin–orbit coupling": {"100 T nm": 0.53, "1000 T nm": 12.0}}, "in_r²SCAN_at_100_T_nm": {"field along x": {"current along x": 0.3, "current along y": 1.4, "current along z": 3.8}, "field along y": {"current along x": 0.69, "current along y": 0.7, "current along z": 3.5}, "field along z": {"current along x": 0.47, "current along y": 1.1, "current along z": 1.1}}}, "Fermi_surface": {"r²SCAN": {"rho_lambda_1e-16_ohm_m2": {"along a": 17.1, "along b": 23.8, "along c": 20.9, "mean": 20.2}, "mean_speed_1e5_m_s": 8.68, "ballistic_conductance_1e15_S_m2": {"(001)": 0.361, "(100)": 0.406, "(010)": 0.315, "(110)": 0.397, "(101)": 0.404, "(011)": 0.359, "(111)": 0.396}}, "PBEsol": {"rho_lambda_1e-16_ohm_m2": {"along a": 17.3, "along b": 23.1, "along c": 19.2, "mean": 19.6}, "mean_speed_1e5_m_s": 8.26, "ballistic_conductance_1e15_S_m2": {"(001)": 0.382, "(100)": 0.407, "(010)": 0.326, "(110)": 0.399, "(101)": 0.414, "(011)": 0.381, "(111)": 0.406}}, "LAK": {"rho_lambda_1e-16_ohm_m2": {"along a": 17.0, "along b": 24.1, "along c": 22.1, "mean": 20.6}, "mean_speed_1e5_m_s": 8.81, "ballistic_conductance_1e15_S_m2": {"(001)": 0.347, "(100)": 0.407, "(010)": 0.309, "(110)": 0.396, "(101)": 0.398, "(011)": 0.348, "(111)": 0.391}}, "HSE06": {"rho_lambda_1e-16_ohm_m2": {"along a": 17.0, "along b": 23.3, "along c": 21.8, "mean": 20.3}, "mean_speed_1e5_m_s": 9.76, "ballistic_conductance_1e15_S_m2": {"(001)": 0.353, "(100)": 0.409, "(010)": 0.318, "(110)": 0.4, "(101)": 0.401, "(011)": 0.355, "(111)": 0.395}}, "r²SCAN with spin–orbit coupling": {"rho_lambda_1e-16_ohm_m2": {"along a": 17.3, "along b": 24.4, "along c": 23.0, "mean": 21.1}, "mean_speed_1e5_m_s": 8.19, "ballistic_conductance_1e15_S_m2": {"(001)": 0.333, "(100)": 0.399, "(010)": 0.308, "(110)": 0.387, "(101)": 0.391, "(011)": 0.337, "(111)": 0.383}}}, "at_0_K": {"Hall_coefficient_1e-10_m3_C": {"r²SCAN": {"equal_mean_free_paths": {"field along a": -3.06, "field along b": 3.06, "field along c": 2.39, "mean": 0.794}, "equal_relaxation_times": {"field along a": -0.346, "field along b": 4.85, "field along c": 4.5, "mean": 3.0}}}, "largest_change_of_a_component_with_finer_meshes_and_sheets_in_r²SCAN": {"equal_mean_free_paths": {"1e-10_m3_C": 0.009, "percent_of_the_largest_component": 0.3}, "equal_relaxation_times": {"1e-10_m3_C": 0.018, "percent_of_the_largest_component": 0.4}}}, "copper_calculated_likewise": {"Hall_coefficient_at_295_K_1e-10_m3_C": {"with_the_phonons'_scattering": {"r²SCAN": -0.399, "PBEsol": -0.389, "RPBE": -0.477}, "equal_mean_free_paths": {"r²SCAN": -0.357, "PBEsol": -0.358, "LAK": -0.35, "HSE06": -0.375}, "equal_relaxation_times": {"r²SCAN": -0.452, "PBEsol": -0.453, "LAK": -0.444, "HSE06": -0.472}}, "transverse_magnetoresistance_at_100_T_nm_percent": {"r²SCAN": 0.027, "PBEsol": 0.027, "LAK": 0.027, "HSE06": 0.028}}, "structure_in_r²SCAN": {"conventional_cell": {"lengths_A": [4.5846, 10.845, 7.608], "angles_deg": [90.0, 90.0, 90.0]}, "primitive_vectors_A": [[2.2923, -5.4225, 0.0], [2.2923, 5.4225, 0.0], [0.0, 0.0, 7.608]], "fractional_sites": [["Ca", 0.9251, 0.0749, 0.25], ["Ca", 0.0749, 0.9251, 0.75], ["Au", 0.2111, 0.7889, 0.25], ["Au", 0.7889, 0.2111, 0.75], ["In", 0.6355, 0.3645, 0.0509], ["In", 0.3645, 0.6355, 0.5509], ["In", 0.6355, 0.3645, 0.4491], ["In", 0.3645, 0.6355, 0.9491]]}, "notes_on_the_results": {"doubts": ["In HSE06 the program warned of a possible lower state, with a gap or unpaired spins, though true metals can get that warning too. None was searched for."]}, "run_times": ["r²SCAN relaxation of the crystal, with a search for lower electronic states, in our DFT code (8 atoms): 516 s on 32 vCPUs (Intel Xeon).", "r²SCAN Fermi sheets at 295 K, with their orbits in a magnetic field, in our DFT code, in which at least one calculation stopped for want of memory: 84 s on 16 vCPUs (Intel Xeon).", "r²SCAN Fermi sheets at 295 K, with their orbits in a magnetic field, in our DFT code (8 atoms): 39 s on 16 vCPUs (AMD EPYC).", "r²SCAN Fermi sheets at 0 K, with their orbits in a magnetic field, in our DFT code, 2 runs (8 atoms): 84 to 85 s each on 16 vCPUs (Intel Xeon).", "PBEsol Fermi sheets at 295 K, with their orbits in a magnetic field, in our DFT code, in which at least one calculation stopped for want of memory: 129 s on 16 vCPUs (Intel Xeon).", "PBEsol Fermi sheets at 295 K, with their orbits in a magnetic field, in our DFT code (8 atoms): 33 s on 16 vCPUs (AMD EPYC).", "LAK Fermi sheets at 295 K, with their orbits in a magnetic field, in our DFT code (8 atoms): 204 s on 16 vCPUs (AMD EPYC).", "HSE06 Fermi sheets at 295 K, with their orbits in a magnetic field, in our DFT code (8 atoms): 457 s on 16 vCPUs (Intel Xeon).", "r²SCAN with spin–orbit coupling Fermi sheets at 295 K, with their orbits in a magnetic field, in our DFT code, in which at least one calculation stopped for want of memory: 160 s on 16 vCPUs (AMD EPYC).", "r²SCAN with spin–orbit coupling Fermi sheets at 295 K, with their orbits in a magnetic field, in our DFT code (8 atoms): 160 s on 16 vCPUs (Intel Xeon).", "r²SCAN Fermi sheets at 295 K, for the sum over their triangles, in our DFT code (8 atoms): 190 s on 16 vCPUs (AMD EPYC).", "PBEsol Fermi sheets at 295 K, for the sum over their triangles, in our DFT code (8 atoms): 20 s on 16 vCPUs (AMD EPYC).", "r²SCAN with spin–orbit coupling Fermi sheets at 295 K, for the sum over their triangles, in our DFT code (8 atoms): 80 s on 16 vCPUs (AMD EPYC)."]}